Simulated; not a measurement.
{"formula": "Ta4W2Ga3C3", "space_group": "C2/c", "property": "orbital make-up of the electronic states", "method": {"name": "r²SCAN, with Löwdin's projections of the states", "program": "our DFT code", "known_error": "In our tests on 61 crystals, our DFT code and VASP agreed within 0.05 eV on a centre and 1 point on a share nine times in ten, but another choice of orbitals often changes a share by 10 to 60% of itself, and typically moves a centre by 0.1 eV, or by 0.3 for an early metal's d and 0.7 for a metal's p."}, "notes": ["Our DFT code projects the states on free atoms' orbitals, made orthogonal by Löwdin's method, and our own script averages over energy, so counts and shares are approximate.", "A shell's centre is the mean energy of the middle 80% of its filled states, over all its element's atoms, and its marks are the means around their 10% and 90% points. Its count includes its share of the bonds, so a formally empty shell has one too.", "Energies are from the Fermi level, and states are counted down to −17 eV. A shell may have gaps between its marks, so its centre is a mean and needn't be a level. Weight in a distant band can pull a mark far out, and the centre too.", "Densities of states are of both spins, and are converged to about 5%, except beside narrow peaks and in dips. Those at the Fermi level are averaged over about 0.1 eV, so beside a steep edge they take in its tail.", "The rest of the states lies in shells that aren't named, such as most elements' outer s, or in no orbital, as between the atoms. Most metals' empty p shells aren't projected on, so their neighbours' counts and shares take in part of that weight.", "These states are calculated without spin–orbit coupling, which would split Ta 5d and W 5d."], "structure": {"cell": {"a": 9.329, "b": 5.39, "c": 13.579, "beta": 103.3}, "sites": [["Ta", "8f", 0.1142, 0.0852, 0.0927], ["Ta", "8f", 0.2201, 0.0823, 0.4074], ["W", "8f", 0.054, 0.4176, 0.915], ["Ga", "4e", 0, 0.8929, 0.25], ["Ga", "8f", 0.1547, 0.4289, 0.2507], ["C", "4c", 0.25, 0.25, 0], ["C", "8f", 0.0849, 0.2451, 0.5]], "relaxed_in": "r²SCAN", "starting_structure": "a calculated one from the Open Quantum Materials Database"}, "values": {"filled_shells": {"Ta 5d": {"electrons_per_atom": 3.9, "centre_eV": -3.87, "lower_mark_eV": -9.0, "upper_mark_eV": -0.8}, "W 5d": {"electrons_per_atom": 4.9, "centre_eV": -3.85, "lower_mark_eV": -8.5, "upper_mark_eV": -0.7}, "Ga 4s": {"electrons_per_atom": 1.1, "centre_eV": -7.16, "lower_mark_eV": -9.8, "upper_mark_eV": -4.0}, "Ga 4p": {"electrons_per_atom": 2.2, "centre_eV": -3.8, "lower_mark_eV": -8.3, "upper_mark_eV": -1.5}, "C 2p": {"electrons_per_atom": 3.2, "centre_eV": -5.82, "lower_mark_eV": -7.6, "upper_mark_eV": -3.8}}, "states_at_the_fermi_level_per_eV_per_atom": 0.36, "mean_states_per_eV_per_atom_in_ranges_from_the_fermi_level": {"−1.5 to 0 eV": 0.32, "−0.3 to 0 eV": 0.34, "0 to 0.3 eV": 0.44, "0 to 1.5 eV": 0.47}, "shares_at_the_fermi_level_percent": {"Ta 5d": 44, "W 5d": 34, "Ga 4p": 9, "C 2p": 6, "Ga 4s": 3, "the rest": 4}, "states_at_the_fermi_level_per_eV_per_atom_of_its_element": {"Ta 5d": 0.48, "W 5d": 0.74, "Ga 4s": 0.044, "Ga 4p": 0.13, "C 2p": 0.088}}, "ground_state": {"method": "r²SCAN", "program": "our DFT code", "energy_above_hull_meV_per_atom": 92, "magnetic_order": "none"}, "notes_on_the_results": {"notes": ["Within 1.5 eV of the Fermi level the density of states, per eV and atom and averaged over about 0.1 eV, is highest (0.53) at +1.20 eV. Within 1.5 eV of the Fermi level it is lowest (0.23) at −1.35 eV."]}, "run_times": {"this_property": ["Our DFT code, r²SCAN single point with density of states (24 atoms, 8×8×8 k-mesh, 15×15×15 k-mesh for the density of states): 10 min on 16 vCPUs (Intel Xeon)."]}}